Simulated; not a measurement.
{"formula": "Nb2VC2", "space_group": "C2/m", "property": "electron–phonon coupling and superconductivity", "method": {"name": "Harmonic phonons and their coupling to the electrons by linear response in r²SCAN, without spin–orbit coupling, and then the isotropic Eliashberg equations, with an assumed μ* of 0.13, the conventional value (arXiv:cond-mat/9604124), which we take at the phonons' root mean square energy", "program": "dft", "known_error": "In our tests on 39 superconductors it gave 0.3 to 5.5 times the measured transition temperature, and typically 1.3 times, on 20 its λ was typically 1.5 times the value inferred from experiment, and a few metals that hardly superconduct, or don't, got transitions of up to 12 K."}, "notes": ["The mesh of phonons stands for a supercell 11 Å wide. The electrons' smearing of 0.4 eV, with which the phonons were calculated, can hide a weak charge-density wave. For the sums over the Fermi surface, the phonons and their coupling were interpolated onto a much denser mesh.", "With an eighth of the points on the mesh for the Fermi surface, λ comes out within 1%, and the transition within 0.1 K. The full mesh's density of states is within 3% of the converged one. The phonons' own mesh wasn't refined. At q = (0, 0, 0.5), q = (0.5, 0.5, 0), q = (0.5, 0.5, −0.5) and q = (1, 0, 0) in the reciprocal axes of the cell that is given, where a distortion would double the primitive cell, the phonons are merely interpolated, so an instability there could be missed.", "A transition temperature of zero means that none was found down to 0.1 K.", "Our own script gets the gap at 0 K, which is Δ and not 2Δ, from the isotropic transition by Mitrović's fit, the coherence length from that gap, and the penetration depth from λ and the plasma energy, as means over directions for a crystal without defects."], "caution": "Some of these results are doubtful; see the notes after them.", "values": {"electron_phonon_coupling_lambda": 0.37, "lambda_by_the_element_that_moves": {"Nb": 0.21, "V": 0.08, "C": 0.08}, "three_lowest_branches_share_of_lambda_percent": 19, "most_strongly_coupled_share_of_the_zone_that_gives_half_of_lambda_percent": 44, "superconducting_temperature_K": 0.28, "superconducting_temperature_at_other_mu_star_K": {"0.10": 0.78, "0.16": 0}, "superconducting_temperature_anisotropic_K": 0.31, "superconducting_temperature_by_mcmillans_formula_K": 0.33, "superconducting_temperature_by_allen_and_dynes_formula_K": 0.33, "superconducting_gap_meV": 0.043, "london_penetration_depth_nm": 60, "coherence_length_nm": 1500, "sommerfeld_coefficient_with_phonon_enhancement_mJ_per_K2_per_mol_of_formula_units": 6.4, "states_of_both_spins_at_fermi_level_per_eV_per_atom": 0.4, "plasma_energy_eV": 3.8, "root_mean_square_fermi_speed_1e6_m_per_s": 0.42, "coupling_weighted_logarithmic_mean_phonon_energy_meV": 30, "coupling_weighted_root_mean_square_phonon_energy_meV": 42, "lambda_times_mean_square_phonon_energy_meV2": 660, "phonon_energy_below_which_half_of_lambda_lies_meV": 26, "highest_phonon_energy_meV": 89}, "structure": {"cell": {"a": 9.778, "b": 4.514, "c": 6.032, "beta": 113.43}, "sites": [["Nb", "4i", 0.0163, 0, 0.2618], ["Nb", "4i", 0.3282, 0, 0.9068], ["V", "4i", 0.3512, 0, 0.3999], ["C", "4i", 0.1685, 0, 0.0886], ["C", "4i", 0.4968, 0, 0.7409]], "relaxed_in": "r²SCAN", "starting_structure": "a calculated one from the Alexandria database"}, "ground_state": {"method": "r²SCAN", "program": "dft", "energy_above_hull_meV_per_atom": 39, "magnetic_order": "none"}, "notes_on_the_results": {"notes": ["The anisotropic transition temperature is from equations that let the gap vary over the Fermi surface, and follow the density of states away from the Fermi level. At a quarter of that temperature, the middle 90% of the states at the Fermi level have gaps of 0.034 to 0.057 meV, a spread of 50% of their mean. With a transition under 1 K, that spread is unsure, and isn't among the values."]}, "run_times": {"this_property": ["r²SCAN single point, 2 runs (10 atoms): 10 s (72 k-points) and 37 s (784 k-points) on 4 vCPUs (Intel Xeon).", "r²SCAN relaxation (10 atoms, 288 k-points, 3 steps): 19 s on 4 vCPUs (Intel Xeon 6975P-C).", "r²SCAN DFPT electron–phonon coupling with its ground state, Boltzmann resistivity and Eliashberg equations (10 atoms, 324 k-points, 12-point q-mesh, 6,144-point fine k- and q-mesh): 68 min on 60 vCPUs (Intel Xeon).", "Together these used 68 vCPU-hours."]}}